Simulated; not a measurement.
{"formula": "Pd4CuSn", "space_group": "C2/m", "property": "electric field gradients and quadrupole couplings", "method": {"name": "r²SCAN", "program": "our DFT code", "known_error": "In our tests on 74 crystals, 83 quadrupole couplings of various elements lay typically 10% from the measured ones, and within 25% four times in five, though small ones can be far off."}, "notes": ["The gradients are for atoms at rest. Vzz is the tensor's principal value of largest size. A coupling is the size of eQVzz/h, for the isotope's tabulated quadrupole moment Q (Stone, IAEA, INDC(NDS)-0833, 2021). A site's number counts its element's sites in the structure's order.", "Spin–orbit coupling is left out, which can move the gradients at and beside Sn. In our tests it moved some heavy elements' by next to nothing, and Bi's in Bi₂Se₃ by over half."], "caution": "Some of these results are doubtful; see the notes after them.", "values": {"sites": {"Pd1": {"Vzz_1e21_V_per_m2": 3.3, "asymmetry": 0.02, "isotope": "105Pd", "quadrupole_coupling_size_MHz": 52.6, "highest_NQR_line_MHz": 15.8}, "Pd2": {"Vzz_1e21_V_per_m2": 2.74, "asymmetry": 0.51, "isotope": "105Pd", "quadrupole_coupling_size_MHz": 43.8, "highest_NQR_line_MHz": 12.6}, "Cu": {"Vzz_1e21_V_per_m2": 2.55, "asymmetry": 0.43, "Vzz_axis": "towards a neighbouring Sn", "isotope": "63Cu", "quadrupole_coupling_size_MHz": 13.6, "highest_NQR_line_MHz": 7.0}, "Sn": {"Vzz_1e21_V_per_m2": -5.13, "asymmetry": 0.87}}}, "structure": {"cell": {"a": 4.627, "b": 8.808, "c": 4.602, "beta": 103.26}, "sites": [["Pd", "4g", 0, 0.338, 0], ["Pd", "4h", 0, 0.1592, 0.5], ["Cu", "2a", 0, 0, 0], ["Sn", "2d", 0, 0.5, 0.5]], "relaxed_in": "r²SCAN", "starting_structure": "a calculated one from the Alexandria database"}, "ground_state": {"method": "r²SCAN", "program": "our DFT code", "energy_above_hull_meV_per_atom": 45, "magnetic_order": "none"}, "notes_on_the_results": {"notes": ["By Löwdin's projections, Cu's d orbitals hold 9.78 electrons, and dxy + dx²−y² − (dxz + dyz)/2 − dz² is +0.03, with z along the axis of Vzz. These counts move charge from anions to cations, so they compare only between sites with like neighbours, and to about 0.03 electron. A positive imbalance makes Vzz more positive, but uneven p orbitals, which aren't counted, often outweigh it.", "The gradient at Pd1 and Pd2 is what is left of large parts that cancel. In our repeats of gradients over 0.3 × 10²¹ V/m² that passed our other checks, our DFT code's and VASP's sizes differed by over a quarter at 3 of 36 sites of Pd and 12 of 55 of Pt.", "At Pd1, Pd2 and Sn, a coarser mesh of k-points may change the gradient by up to a quarter, or by 0.04 × 10²¹ V/m² where it is small.", "Where the asymmetry is near 1, Vzz's sign and axis say little."]}, "run_times": {"this_property": ["Our DFT code, r²SCAN single point with electric field gradients, 2 runs (6 atoms): 19 s (2,112 k-points) and 35 s (4,500 k-points) on 16 vCPUs (AMD EPYC).", "Our DFT code, r²SCAN single point (6 atoms, 972 k-points): 47 s on 4 vCPUs (AMD EPYC).", "Together these used 18 vCPU-minutes."]}}